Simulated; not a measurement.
{"formula": "CsI", "space_group": "Pm-3m", "property": "the optical frequencies, with the atoms that move in each", "method": {"name": "lattice dynamics at Γ, starting from the crystal as relaxed in BLYP", "program": "our DFT code", "run_in": "BLYP", "as_run": ["Our DFT code calculated the vibrations at Γ by perturbation theory in BLYP, for the relaxed crystal."], "in_general": "The harmonic frequencies at the zone centre of the primitive cell are calculated in the ground state's own method and magnetic order, for a metal or an insulator. They leave out the longitudinal shift, anharmonicity and the rest of the zone, so they can't show that a crystal is stable. Against 15 or more crystals' measurements, r²SCAN's and HSE06's highest frequency was typically 2 or 3% off, more if soft. Our DFT code gives the force constants, or VASP the forces on displaced atoms, from which our own scripts take them. The scripts impose the crystal's symmetry and the acoustic sum rule, and find the modes."}, "notes": ["Our DFT code calculated the vibrations at Γ by perturbation theory in BLYP, for the relaxed crystal."], "values": {"lowest_optical_vibration_at_Γ_in_cm⁻¹": 36, "highest_vibration_at_Γ_without_the_longitudinal_shift_in_cm⁻¹": 36}, "structure": {"cell": {"a": 4.822}, "sites": [["Cs", "1a", 0, 0, 0], ["I", "1b", 0.5, 0.5, 0.5]], "relaxed_in": "BLYP", "starting_structure": "a measured one from the Crystallography Open Database"}, "notes_on_the_results": {"notes": ["Optical vibrations at Γ in cm⁻¹: 36 (×3). Its kinetic energy is 51% I and 49% Cs. In a polar crystal these are the transverse frequencies.", "Each element's frequency in cm⁻¹, if one of its atoms moved in every primitive cell, all in step, with the other atoms held, as a root mean square over sites and directions: Cs 25 and I 25. The root mean square of all the frequencies at Γ, with the three acoustic ones as zero, is 25 cm⁻¹."]}, "run_times": {"this_calculation": ["Our DFT code, BLYP DFPT Γ-point phonons with their ground state (2 atoms, 5×5×5 k-mesh): 6 s on 4 vCPUs (Intel Xeon)."]}}